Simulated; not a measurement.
{"formula": "CsGaSb2", "space_group": "C2/c", "property": "electric field gradients and quadrupole couplings", "method": {"name": "r²SCAN+rVV10", "program": "dft", "known_error": "In our tests on 74 crystals, 83 quadrupole couplings of various elements lay typically 10% from the measured ones, and within 25% four times in five, though small ones can be far off."}, "notes": ["The gradients are for atoms at rest. Vzz is the tensor's principal value of largest size. A coupling is the size of eQVzz/h, for the isotope's tabulated quadrupole moment Q (Stone, IAEA, INDC(NDS)-0833, 2021).", "Spin–orbit coupling is left out, which can move the gradients at and beside Sb. In our tests it moved some heavy elements' by next to nothing, and Bi's in Bi₂Se₃ by over half.", "The remaining notes are on the crystal's structure and ground state.", "With spin–orbit coupling a gap in r²SCAN+rVV10 is usually too narrow, so it needn't be nearer the real one than the gap without."], "caution": "Some of these results are doubtful; see the notes after them.", "structure": {"cell": {"a": 6.337, "b": 14.8, "c": 6.39, "beta": 110.94}, "sites": [["Cs", "4e", 0, 0.0965, 0.25], ["Ga", "4e", 0, 0.742, 0.25], ["Sb", "8f", 0.1494, 0.36, 0.1272]], "relaxed_in": "r²SCAN+rVV10", "starting_structure": "a calculated one from the Alexandria database"}, "values": {"sites": {"Cs": {"Vzz_1e21_V_per_m2": 3.23, "asymmetry": 0.3, "isotope": "133Cs", "quadrupole_coupling_size_MHz": 0.268, "highest_NQR_line_MHz": 0.057}, "Ga": {"Vzz_1e21_V_per_m2": 1.33, "asymmetry": 0.93, "isotope": "69Ga", "quadrupole_coupling_size_MHz": 5.52, "highest_NQR_line_MHz": 3.13}, "Sb": {"Vzz_1e21_V_per_m2": 25.5, "asymmetry": 0.84, "Vzz_axis": "towards a neighbouring Sb", "isotope": "121Sb", "quadrupole_coupling_size_MHz": 335, "highest_NQR_line_MHz": 90.8}}}, "ground_state": {"method": "r²SCAN+rVV10", "program": "dft", "energy_above_hull_meV_per_atom": 26, "magnetic_order": "none"}, "notes_on_the_results": {"notes": ["By Löwdin's projections, Sb's p orbital along the axis of Vzz holds 0.94 electrons, and the two across it 1.22 each on average. These counts move charge from anions to cations, so they compare only between sites with like neighbours, and to about 0.03 electron. In our tests such counts followed large changes of a gradient, but not always those of about 10%.", "Where the asymmetry is near 1, Vzz's sign and axis say little.", "The remaining notes are on the crystal's structure and ground state.", "In r²SCAN+rVV10, a gap as narrow as this crystal's is often half the real one, or less."]}, "run_times": {"this_property": ["r²SCAN+rVV10 single point with electric field gradients (8 atoms, 135 k-points): 40 s on 4 vCPUs (Intel Xeon).", "r²SCAN+rVV10 single point (8 atoms, 135 k-points): 48 s on 4 vCPUs (Intel Xeon).", "Together these used 5.9 vCPU-minutes."]}}